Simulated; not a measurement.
{"formula": "RuAgSn4", "space_group": "I4/mcm", "property": "relaxed structure and formation energy", "method": {"name": "r²SCAN", "program": "dft", "known_error": "On alloys and other crystals with few anions or none in our tests, it missed measured formation enthalpies by 0.05 eV per atom and volumes by 1.5% on average. Its competing phases and elements may have used any of our builds. Put on one zero, their energies agreed within 0.13 meV per atom in nine of ten, but about one magnetic run in fifty ended in another state."}, "notes": ["A learned potential took the relaxation's first steps, and DFT finished it. No distortion of lower symmetry was looked for, except any that an order of spins or orbitals brings, so the crystal may be unstable against one.", "The values with spin–orbit coupling rest on a further run, with no atom moved. All the others leave it out.", "The hull is built from a list of measured and predicted phases of these elements, in the same method. Most of those were relaxed by a learned potential and then loosely by DFT, which in a few left the potential's cell as it was.", "In our tests the cohesive energies of 22 transition metals missed by 0.4 eV per atom on average, and a compound carries its elements' errors in proportion.", "The states at the Fermi level are averaged over about 0.1 eV.", "The formation energy is relative to hcp Ru, fcc Ag and grey Sn.", "Our list of phases has no other structure of this formula, so none was compared.", "r²SCAN puts grey tin, the reference for Sn, about 0.1 eV per atom too far below white tin, the metal (against the real difference in Mehl et al., arXiv:2010.07168). So a metal's formation energy can be about 0.1 eV too high for each Sn atom, as our fit to measured intermetallics also finds, with a wide scatter. That changes its energy above the hull only where elemental Sn is a competing phase."], "structure": {"cell": {"a": 6.698, "c": 11.449}, "sites": [["Ru", "4a", 0, 0, 0.25], ["Ag", "4c", 0, 0, 0], ["Sn", "16l", 0.1568, 0.6568, 0.1402]], "relaxed_in": "r²SCAN", "before_relaxation": {"source": "a calculated one, made by putting other elements into a structure from the Materials Project or the Crystallography Open Database and relaxing it with the learned potential PET-OMat", "space_group": "I4/mcm", "cell": {"a": 6.788, "c": 11.491}, "sites": [["Ru", "4a", 0, 0, 0.25], ["Ag", "4c", 0, 0, 0], ["Sn", "16l", 0.1564, 0.6564, 0.1389]]}}, "values": {"formation_energy_eV_per_atom": -0.036, "energy_above_hull_meV_per_atom": 56, "cohesive_energy_eV_per_atom": 3.74, "band_gap_eV": 0.0, "states_at_fermi_level_per_eV_per_atom": 0.39, "unenhanced_sommerfeld_coefficient_mJ_per_K2_per_mol_of_atoms": 0.92, "density_g_per_cm3": 8.84, "volume_Å3_per_atom": 21.4, "magnetic_order": "none", "formation_energy_with_spin_orbit_eV_per_atom": -0.032, "band_gap_with_spin_orbit_eV": 0.0, "states_at_fermi_level_with_spin_orbit_per_eV_per_atom": 0.4, "dimensions_of_bonding": 3, "is_polar": false, "nearest_neighbours_Å": {"Ru–Sn": 2.82, "Ru–Ag": 2.86}, "neighbours": {"Ru": "8 Sn at 2.82 Å and 2 Ag at 2.86 Å", "Ag": "2 Ru at 2.86 Å and 8 Sn at 2.99 Å", "Sn": "2 Ru at 2.82 Å, 5 Sn at 2.97 to 3.28 Å and 2 Ag at 2.99 Å"}, "lowest_mixture_of_other_formulas": [{"formula": "Ru3Sn7", "space_group": "Im-3m", "share_of_atoms": 0.556, "formation_energy_eV_per_atom": -0.166, "structure_is_from": "the Materials Project"}, {"formula": "Sn", "share_of_atoms": 0.278}, {"formula": "Ag", "share_of_atoms": 0.167}], "energy_above_that_mixture_meV_per_atom": 56}, "notes_on_the_results": {"notes": ["No lower state came from starting with parallel or opposed spins."]}, "run_times": {"relaxation_and_ground_state": ["The learned potential PET-MAD, first guess at the structure, which DFT may not use (12 atoms): 13 s on 4 vCPUs (AMD EPYC).", "r²SCAN single point, 8 runs (12 atoms): from 9 s (128 k-points, light settings) to 25 s (147 k-points, spin-polarised, light settings) on 4 vCPUs (AMD EPYC), summing to 2.1 min.", "r²SCAN single point, 4 runs (24 atoms, 64 k-points, spin-polarised, light settings): 14 to 21 s each on 16 vCPUs (AMD EPYC), summing to 71 s.", "r²SCAN relaxation (12 atoms, 144 k-points, 5 steps): 10 s on 16 vCPUs (AMD EPYC).", "r²SCAN single point with band energies (12 atoms, 200 k-points, bands at 90 k-points): 10 s on 16 vCPUs (AMD EPYC).", "r²SCAN single point with density of states (12 atoms, 75 k-points, 600-point k-mesh for the density of states): 19 s on 4 vCPUs (AMD EPYC).", "r²SCAN+SOC single point with density of states (12 atoms, 75 k-points, 600-point k-mesh for the density of states): 24 s on 16 vCPUs (AMD EPYC).", "Together these used 41 vCPU-minutes."]}}